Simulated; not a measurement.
{"formula": "WMn2Pt9", "space_group": "P4/mmm", "property": "magnetic ground state among collinear orders", "method": {"name": "r²SCAN", "program": "dft", "known_error": "On metals of V to Ni other than oxides and halides in our tests, it told rightly whether a magnet has a net moment or is an antiferromagnet in 82 of 96, made strong magnets' net moments 14% too large on average, and gave moments to 13 of 22 that have no magnetic order. Its competing phases and elements may have used any of our builds. Put on one zero, their energies agreed within 0.13 meV per atom in nine of ten, but about one magnetic run in fifty ended in another state."}, "notes": ["The moments are spins alone, and a site's is that within a sphere whose radius is about 0.4 of its atom's shortest bond.", "A label such as Pt2 counts that element's sites, in the structure's order.", "The values with spin–orbit coupling rest on a further run, with no atom moved and the spins started along c. All the others leave it out.", "Plain r²SCAN's moments in the antiferromagnetic metals that we tested were about right where the measured ones are large, but 1 to 2 μB too high where those are about 2 μB or less. Plain r²SCAN also gives moments, small or large, to many metals that have no magnetic order."], "caution": "Some of these results are doubtful; see the notes after them.", "structure": {"cell": {"a": 3.925, "c": 11.781}, "sites": [["W", "1a", 0, 0, 0], ["Mn", "2g", 0, 0, 0.3384], ["Pt", "1c", 0.5, 0.5, 0], ["Pt", "2e", 0, 0.5, 0.5], ["Pt", "2h", 0.5, 0.5, 0.332], ["Pt", "4i", 0, 0.5, 0.1628]], "relaxed_in": "r²SCAN", "starting_structure": "a calculated one from the Alexandria database"}, "values": {"magnetic_order": "antiferromagnetic", "kind_of_order_is_decided_in_this_method": false, "net_moment_μB_per_formula_unit": 0.0, "site_moments_μB": {"Mn": [4.17, -4.17], "Pt2": [0.24, -0.24], "Pt3": [0.22, -0.22], "Pt4": [0.1, -0.1]}, "with_spin_orbit": {"sizes_of_spin_moments_μB": {"Mn": 4.15, "Pt": {"from": 0.0, "to": 0.21}}}, "without_it_on_the_same_k_points": {"sizes_of_spin_moments_μB": {"Mn": 4.17, "Pt": {"from": 0.0, "to": 0.22}}}, "list_of_orders": [{"order": "the ground state's order (spins opposed in none of the Mn–Mn pairs at 3.81 Å, none at 3.92 Å and all at 7.97 Å)", "energy_meV_per_magnetic_atom": -1.7}, {"order": "parallel spins", "energy_meV_per_magnetic_atom": 0}, {"order": "spins opposed in none of the Mn–Mn pairs at 3.81 Å, half at 3.92 Å and all at 7.97 Å", "energy_meV_per_magnetic_atom": 9.5}, {"order": "spins opposed in none of the Mn–Mn pairs at 3.81 Å, half at 3.92 Å and none at 7.97 Å", "energy_meV_per_magnetic_atom": 10.8}, {"order": "spins opposed in all of the Mn–Mn pairs at 3.81 Å, none at 3.92 Å and none at 7.97 Å", "energy_meV_per_magnetic_atom": 11.0}]}, "ground_state": {"method": "r²SCAN", "program": "dft", "energy_above_hull_meV_per_atom": 6}, "notes_on_the_results": {"notes": ["By their coarse meshes of k-points, the list's energies can be several meV off.", "The magnetic order is undecided, since the lowest states are too close to rank with confidence. One of them has a net moment of 10.1 μB per formula unit, and the values are for another. Spins are parallel out to 7.85 Å, and opposed in all of the Mn–Mn pairs at 7.97 Å and in none at 8.72 Å. The spins form (001) layers 3.8 to 8.0 Å apart, two up and two down.", "This is the lowest state found from 13 collinear starts. The list's distances and energies, per Mn, are from rougher runs with fewer k-points, on the structure relaxed from parallel spins. With the full k-points, and relaxed only where that promised a gain, this state lies 2.7 meV per Mn below parallel spins. Relaxing this order promised next to no gain, so its structure is the one to which the parallel start relaxed. The list leaves out further states, from +13.6 up."]}}